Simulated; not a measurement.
{"formula": "CuAgAuGa", "space_group": "F-43m", "property": "optical response and colour of a metal", "method": {"name": "r²SCAN", "program": "dft", "known_error": "In our tests on 21 metals, its reflectance near 633 nm missed the measured one by 4 percentage points in the median, but by 19 to 28 in copper, TiN and AuAl₂, and in an earlier test by 38 in VN."}, "notes": ["The spectrum is that of independent particles, without local fields or spin–orbit coupling. The free electrons' damping isn't calculated, but taken as 0.1 eV. The transitions between bands are smeared by 0.1 eV, and their lifetimes, which would smooth peaks and dips, are left out.", "A reflectance is a flat surface's at normal incidence, and the colour is that of its mirror reflection in daylight. They and ε are means over polarisations. The film is free-standing and has that mean ε, and the sunlight is AM1.5G. The sphere is far smaller than the wavelength, and a value for a range is a mean over photon energy. The dip is the lowest clear local minimum from 390 to 750 nm, and its place is only rough.", "r²SCAN puts the filled d bands of Cu, Ag and Au too high, so any transitions from them begin too low, in a true metal by some tenths of an eV.", "The lowest plasmon is taken as the first energy at which ε₁ rises through zero with an ε₂ under 2, or under 5 if that zero is sharp. The strongest peak of energy loss can lie far higher."], "structure": {"cell": {"a": 6.256}, "sites": [["Cu", "4a", 0, 0, 0], ["Ag", "4c", 0.25, 0.25, 0.25], ["Au", "4d", 0.75, 0.75, 0.75], ["Ga", "4b", 0.5, 0.5, 0.5]], "relaxed_in": "r²SCAN", "starting_structure": "a calculated one from the Alexandria database"}, "values": {"unscreened_plasma_energy_of_free_electrons_eV": 8.47, "lowest_plasmon_eV": 2.27, "interband_onset_eV": null, "width_of_clear_window_above_plasmon_eV": 0.0, "reflectance_percent": {"450 nm": 47, "550 nm": 31, "633 nm": 89, "650 nm": 90}, "permittivity_at_633_nm": {"ε1": -11, "ε2": 2.3}, "dip_in_reflectance": {"wavelength_nm": 540, "reflectance_percent": 30}, "interband_ε2": {"0.5 eV": 59, "0.75 eV": 32, "1 eV": 10, "1.25 eV": 4.9, "1.5 eV": 2.8, "2 eV": 1.3, "3 eV": 13, "5 eV": 5.3}, "plasmonic_quality_−ε1/ε2_at_633_nm": 4.6, "colour_CIELAB": {"L*": 77, "a*": 34, "b*": 7, "C*": 35}, "sunlight_absorbed_by_an_opaque_piece_percent": 22, "daylight_through_a_10_nm_film_percent": 60, "absorption_of_a_small_sphere_in_water_um2_per_um3": {"400 to 700 nm": 25, "700 to 1350 nm": 1.0}, "mean_interband_ε2_from_800_to_2500_nm": 20}, "ground_state": {"method": "r²SCAN", "program": "dft", "energy_above_hull_meV_per_atom": 89, "magnetic_order": "none"}, "notes_on_the_results": {"notes": ["With the transitions between bands, the lowest plasmon lies at 2.27 eV, where the mean ε₁ rises through zero and ε₂, with the free electrons' part, is 4.8. With such a loss a zero counts only if its width is under a fifth of its energy, and this one's width is 0.40 eV.", "Up to 8 eV, the mean ε₂ of the transitions between bands has local peaks of 66 at 0.6 eV, 13 at 3.0 eV and 5.6 at 5.2 eV. It is already over 1 at 0.3 eV, the lowest energy that is looked at, so no onset is given. It is over 1 at the plasmon, so no clear window, in which it would stay under 1, opens there.", "Between 0.5 and 5 eV, a small sphere of it in water absorbs with its most prominent peak at 2.16 eV, where its cross-section for each volume is 91 μm² per μm³ and ε is −3.6 + 2.6i. The sphere's plasmon needs ε₁ near −3.5 and a small ε₂."]}, "run_times": {"this_property": ["r²SCAN single point with independent-particle optics (4 atoms, 1,024 k-points, 56 bands, k·p interpolation between the k-points): 27 s on 4 vCPUs (Intel Xeon)."]}}